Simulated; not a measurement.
{"formula": "Ti2Pd9Cu", "space_group": "P4/mmm", "property": "orbital make-up of the electronic states", "method": {"name": "r²SCAN, with Löwdin's projections of the states", "program": "our DFT code", "known_error": "In our tests on 61 crystals, our DFT code and VASP agreed within 0.05 eV on a centre and 1 point on a share nine times in ten, but another choice of orbitals often changes a share by 10 to 60% of itself, and typically moves a centre by 0.1 eV, or by 0.3 for an early metal's d and 0.7 for a metal's p."}, "notes": ["Our DFT code projects the states on free atoms' orbitals, made orthogonal by Löwdin's method, and our own script averages over energy, so counts and shares are approximate.", "A shell's centre is the mean energy of the middle 80% of its filled states, over all its element's atoms, and its marks are the means around their 10% and 90% points. Its count includes its share of the bonds, so a formally empty shell has one too.", "Energies are from the Fermi level, and states are counted down to −12 eV, or −17 for Ti 3d. A shell may have gaps between its marks, so its centre is a mean and needn't be a level. Weight in a distant band can pull a mark far out, and the centre too.", "Densities of states are of both spins, and are converged to about 5%, except beside narrow peaks and in dips. Those at the Fermi level are averaged over about 0.1 eV, so beside a steep edge they take in its tail.", "The rest of the states lies in shells that aren't named, such as most elements' outer s, or in no orbital, as between the atoms. Most metals' empty p shells aren't projected on, so their neighbours' counts and shares take in part of that weight."], "structure": {"cell": {"a": 3.889, "c": 11.58}, "sites": [["Ti", "2g", 0, 0, 0.3259], ["Pd", "1c", 0.5, 0.5, 0], ["Pd", "2e", 0, 0.5, 0.5], ["Pd", "2h", 0.5, 0.5, 0.3346], ["Pd", "4i", 0, 0.5, 0.1685], ["Cu", "1a", 0, 0, 0]], "relaxed_in": "r²SCAN", "starting_structure": "a calculated one from the Alexandria database"}, "values": {"filled_shells": {"Ti 3d": {"electrons_per_atom": 2.6, "centre_eV": -2.59, "lower_mark_eV": -4.9, "upper_mark_eV": -0.5}, "Pd 4d": {"electrons_per_atom": 9.3, "centre_eV": -2.97, "lower_mark_eV": -4.9, "upper_mark_eV": -0.9}, "Cu 3d": {"electrons_per_atom": 9.8, "centre_eV": -2.03, "lower_mark_eV": -3.6, "upper_mark_eV": -1.0}}, "states_at_the_fermi_level_per_eV_per_atom": 0.57, "mean_states_per_eV_per_atom_in_ranges_from_the_fermi_level": {"−1.5 to 0 eV": 1.23, "−0.3 to 0 eV": 0.83, "0 to 0.3 eV": 0.43, "0 to 1.5 eV": 0.79}, "shares_at_the_fermi_level_percent": {"Pd 4d": 69, "Ti 3d": 13, "Cu 3d": 4, "the rest": 15}, "states_at_the_fermi_level_per_eV_per_atom_of_its_element": {"Ti 3d": 0.45, "Pd 4d": 0.52, "Cu 3d": 0.25}}, "ground_state": {"method": "r²SCAN", "program": "our DFT code", "energy_above_hull_meV_per_atom": 7, "magnetic_order": "none"}, "notes_on_the_results": {"notes": ["Within 1.5 eV of the Fermi level the density of states, per eV and atom and averaged over about 0.1 eV, is highest (1.85) at +1.15 eV. Within 1.5 eV of the Fermi level it is lowest (0.13) at +0.65 eV."]}, "run_times": {"this_property": ["Our DFT code, r²SCAN single point with density of states (12 atoms, 243 k-points, 1,734-point k-mesh for the density of states): 23 s on 16 vCPUs (AMD EPYC)."]}}